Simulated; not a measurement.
{"title": "On fluorinated α-Al₂O₃(0001), with 10.2 F per nm², one Al atom takes 1 I in exchange for the surface's halide", "sort": "ligand exchange", "process": "A model of a step in thermal atomic layer etching. Materials and reagents are varied systematically, so this pair needn't be a known or workable etch.", "surface": "fluorinated α-Al₂O₃(0001), with 10.2 F per nm². The reacting atom is one of the top Al atoms, chosen for its bonds to F. As prepared it has 2 O and 2 F as neighbours, of which 1 F is terminal. But the starting surface here is a rebuilt form that a search found, 0.97 eV below the prepared one in r²SCAN+rVV10, in which the Al atom has moved 5.5 Å and has 3 F and 3 O as neighbours.", "notation": "Each energy is that of its equation's right side less the left, so it's negative where energy is released. What isn't in square brackets is a gas.", "series": [{"series": "On fluorides and fluorinated surfaces, a metal atom takes 1 I in exchange for the surface's halide", "what_changes": "the surface", "here": "fluorinated α-Al₂O₃(0001), with 10.2 F per nm²"}, {"series": "On surfaces of Al₂O₃ that end in a halide, a metal atom takes 1 I in exchange for the surface's halide", "what_changes": "the face or the site", "here": "fluorinated α-Al₂O₃(0001), with 10.2 F per nm²"}, {"series": "On fluorinated α-Al₂O₃(0001), with 10.2 F per nm², one Al atom takes 1 of an anionic ligand in exchange for the surface's halide", "what_changes": "the ligand", "here": "I"}, {"series": "On fluorinated α-Al₂O₃(0001), with 10.2 F per nm², one Al atom takes one I after another", "what_changes": "their number", "here": 1}], "method": {"slab": "The slab was cut from the bulk crystal, with 4 Al–O₃–Al layers, of which the lowest is held. Some of the top layer's O were each exchanged for two F, at places that were sought with the learned potential PET-MAD and ranked in r²SCAN+rVV10. Its back has the same ending, which is held too. For this record DFT relaxed all but the 42 held atoms of the slab's 154 (Al₅₆O₇₀F₂₈), in a periodic cell of 12.58 by 12.58 Å at 120° (1.37 nm²) that is 30 Å high.", "dft": "Plane-wave PAW DFT in our DFT code, with a cutoff of 570 eV (around which the plane waves fade out), the Γ point alone, Gaussian smearing of 0.02 eV and a dipole correction. Each gas is one molecule in a box, at the same cutoff. Structures were converged on r²SCAN+rVV10's own forces, to 0.03 eV/Å unless a doubt says otherwise, by our optimiser, in which a learned potential only chooses the next point. Each energy is then a single point with a search for lower electronic states, magnetic ones included. The values in HSE06-D3(BJ), rev-vdW-DF2, RPBE and ωB97M-V are such single points on r²SCAN+rVV10's structures, and not those methods' own minima or saddles. RPBE has no dispersion term, so can put a state that dispersion binds, as it does a large adsorbed molecule, far too high.", "search": "Each changed surface was searched with the potential PET-MAD-S 1.6, learned from r²SCAN without spin, with D3(BJ) added, in 480 to 672 relaxations from random starts, short hot dynamics, ligands placed anew and hops of anions. Only forms in which every ligand is whole and bonded to the reacting atom, and no other metal atom has moved by over 1.6 Å, were counted. Those counts include a deeper search, from new starts and with more moves of anions, for the starting surface, the surface with 1 I on its Al atom and 1 F fewer and the surface without its Al atom and 3 F. The prepared surface stays the start unless DFT puts another form over 0.1 eV lower. A further search began from a form of the state before that DFT had relaxed. The vacancy was also searched without the limit on moves, which found nothing over 0.1 eV below the given form. More starts were then made from these states' forms and their relatives' (with other ligands, or more or fewer, on this slab or a like one), and most were first relaxed and ranked with a second learned potential. Such a start led DFT to the given form of [the starting surface] and [the surface without its Al atom and 3 F]. This record's counts and times leave out that ranking, and the starts that weren't kept. Molecules' shapes and spins were searched with the learned potential OrbMol-v2. DFT relaxed the lowest one or few of each, and its own lowest is given. A lower form may exist."}, "known_errors": ["This sort missed our check against the temperatures at which chlorosilanes and TiCl₄ begin to etch fluoride powders, which tests only an order. Over 17 cases, the energy of an atom's whole removal from one flat face in r²SCAN+rVV10 put 28 of 38 like pairs (74%) in the measured order, where the mark was 75% and chance gives 50%. Those cases rest on seven slabs, and no other ligand or sort of surface was tested.", "A search with twice the effort and another seed led DFT to a form of one of the changed surfaces over 0.1 eV lower in 11 of 46 repeated cases (by up to 1.33 eV). Those repeats were made without any deeper search. On halides, slabs with 1.5 to 2.1 times the atoms changed 12 cases' energies by 0.076 eV on average (2.1% of their mean size), and by at most 0.22. VASP, on the same structures and where it found the same total moments, changed 26 cases' energies by 0.035 eV on average (1.3% of their mean size), and by at most 0.18. A finer k-mesh changed 24 cases' energies by 0.007 eV on average (0.2% of their mean size), and by at most 0.08.", "With two or more ligands on the atom, one search alone can miss a far lower form. ", "Molecules and crystals passed our check of the changes between like cases, against measured or tabulated enthalpies, which include the vibrations that these energies lack. r²SCAN+rVV10's mean errors, with their shares of the enthalpies' mean size, were 0.17 eV (5%) for 19 sublimations of halides, 0.10 eV (9%) for 13 gaseous dimers and adducts, 0.31 eV (33%) for 9 gas reactions that each exchange two to four F for Cl (half of it from InF₃ alone) and 0.33 eV (35%) for 4 reactions that form gaseous acetylacetonates. In the first two groups its values mostly lie above the enthalpies. On r²SCAN+rVV10's structures the four shares were 4, 8, 50 and 52% in HSE06-D3(BJ); 11, 10, 39 and 46% in rev-vdW-DF2; 43, 42, 41 and 53% in RPBE; 4, 5, 35 and 24% in ωB97M-V.", "Energies are electronic ones, extrapolated to no smearing, with no zero-point, thermal or entropy terms and no spin–orbit coupling. They hold for this slab and coverage, and the slab's size wasn't varied for this case.", "These are differences between minima. No barrier was calculated, nor any decomposition of the ligands, and each gas is the one written molecule, though some would condense or form larger ones."], "values": [{"quantity": "energy to take up the last ligand from its acid", "definition": "[the starting surface] + HI → [the surface with 1 I on its Al atom and 1 F fewer] + HF", "eV": {"r²SCAN+rVV10": 0.21, "HSE06-D3(BJ)": -0.1, "rev-vdW-DF2": 0.17, "RPBE": 0.18, "ωB97M-V": 0.19}, "agreement": "The 4 methods with dispersion disagree on the sign, and span 0.31 eV, or 148% of r²SCAN+rVV10's value. RPBE, without dispersion, has the same sign as r²SCAN+rVV10."}, {"quantity": "energy for the atom to leave with its ligands", "definition": "[the surface with 1 I on its Al atom and 1 F fewer] → [the surface without its Al atom and 3 F] + AlF₂I", "eV": {"r²SCAN+rVV10": 4.57, "HSE06-D3(BJ)": 4.61, "rev-vdW-DF2": 4.06, "RPBE": 2.95, "ωB97M-V": 4.43}, "agreement": "The 4 methods with dispersion agree on the sign, and span 0.55 eV, or 12% of r²SCAN+rVV10's value. RPBE, without dispersion, has the same sign as r²SCAN+rVV10."}, {"quantity": "energy for the atom to leave as its plain halide", "definition": "[the starting surface] → [the surface without its Al atom and 3 F] + AlF₃", "eV": {"r²SCAN+rVV10": 4.46, "HSE06-D3(BJ)": 4.29, "rev-vdW-DF2": 3.89, "RPBE": 2.86, "ωB97M-V": 4.3}, "agreement": "The 4 methods with dispersion agree on the sign, and span 0.57 eV, or 13% of r²SCAN+rVV10's value. RPBE, without dispersion, has the same sign as r²SCAN+rVV10."}, {"quantity": "energy of the whole removal from this site", "definition": "[the starting surface] + HI → [the surface without its Al atom and 3 F] + AlF₂I + HF", "eV": {"r²SCAN+rVV10": 4.77, "HSE06-D3(BJ)": 4.5, "rev-vdW-DF2": 4.23, "RPBE": 3.13, "ωB97M-V": 4.62}, "agreement": "The 4 methods with dispersion agree on the sign, and span 0.54 eV, or 11% of r²SCAN+rVV10's value. RPBE, without dispersion, has the same sign as r²SCAN+rVV10."}, {"quantity": "dimerisation energy of the product", "definition": "2 AlF₂I → (AlF₂I)₂", "eV": {"r²SCAN+rVV10": -2.11, "HSE06-D3(BJ)": -1.97, "rev-vdW-DF2": -1.79, "RPBE": -1.44, "ωB97M-V": -2.0}, "agreement": "The 4 methods with dispersion agree on the sign, and span 0.32 eV, or 15% of r²SCAN+rVV10's value. RPBE, without dispersion, has the same sign as r²SCAN+rVV10."}, {"quantity": "energy to take up the last ligand from another reagent", "definition": "[the starting surface] + SiI₄ → [the surface with 1 I on its Al atom and 1 F fewer] + SiFI₃", "eV": {"r²SCAN+rVV10": -0.36, "HSE06-D3(BJ)": -0.48, "rev-vdW-DF2": -0.33, "RPBE": -0.3, "ωB97M-V": -0.38}, "agreement": "The 4 methods with dispersion agree on the sign, and span 0.15 eV, or 42% of r²SCAN+rVV10's value. RPBE, without dispersion, has the same sign as r²SCAN+rVV10."}, {"quantity": "energy of the whole removal from this site by that reagent", "definition": "[the starting surface] + SiI₄ → [the surface without its Al atom and 3 F] + AlF₂I + SiFI₃", "eV": {"r²SCAN+rVV10": 4.2, "HSE06-D3(BJ)": 4.13, "rev-vdW-DF2": 3.73, "RPBE": 2.65, "ωB97M-V": 4.05}, "agreement": "The 4 methods with dispersion agree on the sign, and span 0.47 eV, or 11% of r²SCAN+rVV10's value. RPBE, without dispersion, has the same sign as r²SCAN+rVV10."}], "states": {"about": "All of these are r²SCAN+rVV10's, unless a key names another method. An atom's number is its place in the cell, and a bonded neighbour is any atom within about 1.3 times the sum of the covalent radii. A slab's gap and edges are those of the whole thin slab at its k-points, surface states and underside included, so they aren't the material's own. Where a molecule has no bound empty level, its LUMO is a state of its box. The dipole is the whole cell's, and is positive where its positive end is on top. Numbers differ from state to state. Positions are those of the reacting atom, its ligands and their bonded neighbours, or of the atoms around a vacancy, with the vacuum along +z.", "each": [{"state": "the starting surface", "formula": "Al₅₆O₇₀F₂₈", "other_starts_relaxed_by_dft_lie_higher_by_eV": [0.2, 0.27, 0.4, 0.97], "bonded_neighbours_Å": {"Al144": "F136 1.73, F149 1.85, F150 1.91, O127 1.89, O125 1.92, O121 1.93"}, "bonds_that_tie_it_to_the_surface_Å": {"Al144": [1.73, 1.85, 1.89, 1.91, 1.92, 1.93]}, "bader_charges_e": {"Al144": 2.62}, "gap_eV": {"r²SCAN+rVV10": 5.84, "HSE06-D3(BJ)": 6.89}, "band_edges_from_the_vacuum_eV": {"r²SCAN+rVV10": {"highest_filled": -8.89, "lowest_empty": -3.05}, "HSE06-D3(BJ)": {"highest_filled": -9.8, "lowest_empty": -2.9}}, "dipole_e_Å": 0.89, "positions_Å": "O121 10.51 3.51 14.92; O125 9.64 1.13 14.73; O127 12.09 1.51 14.76; F136 9.49 2.67 16.96; Al144 10.77 1.96 16.04; F149 10.54 0.27 16.77; F150 12.40 2.51 16.88"}, {"state": "the surface with 1 I on its Al atom and 1 F fewer", "formula": "Al₅₆O₇₀IF₂₇", "other_starts_relaxed_by_dft_lie_higher_by_eV": [0.33, 0.47, 0.61, 0.61, 1.05, 1.05], "bonded_neighbours_Å": {"Al144": "F136 1.74, F151 1.91, O127 1.86, O125 1.91, O121 1.93, I154 2.80"}, "bonds_that_tie_it_to_the_surface_Å": {"Al144": [1.74, 1.86, 1.91, 1.91, 1.93]}, "ligands'_bonds_to_metal_atoms_Å": ["I: I154–Al144 2.80, I154–Al145 2.54"], "rise_from_its_starting_place_Å": 0.01, "bader_charges_e": {"Al144": 2.58, "I154": -0.7}, "gap_eV": {"r²SCAN+rVV10": 5.97, "HSE06-D3(BJ)": 6.71}, "band_edges_from_the_vacuum_eV": {"r²SCAN+rVV10": {"highest_filled": -8.63, "lowest_empty": -2.65}, "HSE06-D3(BJ)": {"highest_filled": -9.21, "lowest_empty": -2.5}}, "dipole_e_Å": 1.17, "positions_Å": "O121 10.53 3.48 14.93; O125 9.65 1.12 14.71; O127 12.12 1.44 14.89; F136 9.43 2.62 16.94; Al144 10.75 1.92 16.05; Al145 13.76 1.35 15.67; F151 10.40 0.19 16.79; I154 12.86 2.24 17.87"}, {"state": "HI", "formula": "HI", "bonded_neighbours_Å": {"H1": "I2 1.61"}, "bader_charges_e": {"H1": -0.06, "I2": 0.06}}, {"state": "HF", "formula": "HF", "bonded_neighbours_Å": {"H1": "F2 0.92"}, "bader_charges_e": {"H1": 0.72, "F2": -0.72}}, {"state": "the surface without its Al atom and 3 F", "formula": "Al₅₅O₇₀F₂₅", "other_starts_relaxed_by_dft_lie_higher_by_eV": [0.55, 0.56, 0.66, 0.76, 0.76, 0.93], "bonded_neighbours_Å": {"O125": "Al143 1.69, Al119 1.81, Al106 1.92", "O127": "Al144 1.74, Al113 1.78, Al106 1.87", "O121": "Al141 1.74, Al117 1.78, Al106 1.86", "Al141": "F147 1.64, F134 1.88, O133 1.74, O121 1.74", "Al143": "O125 1.69, O120 1.70, O129 1.71", "F148": "Al144 1.64", "Al119": "O133 1.77, O125 1.81, O88 1.90, O101 1.94, O98 2.00, F136 1.81", "F136": "Al119 1.81, Al110 1.83"}, "gap_eV": {"r²SCAN+rVV10": 5.66, "HSE06-D3(BJ)": 6.65}, "dipole_e_Å": 0.97, "positions_Å": "Al119 8.04 1.61 13.92; O121 10.47 3.60 14.77; O125 9.54 1.13 14.81; O127 12.18 1.55 14.78; F136 6.96 0.37 14.67; Al141 8.96 3.99 15.53; Al143 9.84 -0.53 15.00; F148 13.44 2.67 17.14"}, {"state": "AlF₂I", "formula": "AlIF₂", "bonded_neighbours_Å": {"Al1": "F3 1.63, F2 1.63, I4 2.43"}, "bader_charges_e": {"Al1": 2.48, "F2": -0.87, "F3": -0.87, "I4": -0.73}, "homo_lumo_gap_eV": {"r²SCAN+rVV10": 5.48, "HSE06-D3(BJ)": 5.95}, "positions_Å": "Al1 8.23 8.11 7.44; F2 9.34 8.62 6.36; F3 6.66 8.11 7.00; I4 8.90 7.37 9.66"}, {"state": "AlF₃", "formula": "AlF₃", "bonded_neighbours_Å": {"Al1": "F4 1.63, F3 1.63, F2 1.63"}, "bader_charges_e": {"Al1": 2.6, "F4": -0.87}}, {"state": "(AlF₂I)₂", "formula": "Al₂I₂F₄", "bonded_neighbours_Å": {"Al1": "F2 1.63, F3 1.80, F7 1.80, I4 2.43", "Al5": "F6 1.63, F7 1.80, F3 1.80, I8 2.43"}, "bader_charges_e": {"Al1": 2.52, "Al5": 2.52, "F7": -0.91, "I8": -0.74}}, {"state": "SiI₄", "formula": "SiI₄", "bonded_neighbours_Å": {"Si1": "I5 2.44, I3 2.44, I2 2.44, I4 2.44"}, "bader_charges_e": {"Si1": 2.04, "I5": -0.51}}, {"state": "SiFI₃", "formula": "SiI₃F", "bonded_neighbours_Å": {"Si1": "F2 1.58, I5 2.42, I3 2.42, I4 2.42"}, "bader_charges_e": {"Si1": 2.5, "F2": -0.87, "I5": -0.54}}]}, "run_times": ["r²SCAN+rVV10 relaxation in our DFT code, with the learned potential PET-MAD choosing the steps, 27 runs (150 to 154 atoms): 70 to 509 s each on 16 vCPUs (AMD EPYC, AMD EPYC 9755, Intel Xeon, Intel Xeon 6975P-C).", "r²SCAN+rVV10 single point in our DFT code, with a search for lower electronic states, 26 runs (150 to 154 atoms): 54 to 288 s each on 16 vCPUs (AMD EPYC, AMD EPYC 9755, Intel Xeon, Intel Xeon 6975P-C).", "search for low forms with the learned potential PET-MAD and D3(BJ), 9 runs (150 to 154 atoms): 995 to 7,473 s each on 16 vCPUs (AMD EPYC, Intel Xeon).", "search for low forms with the learned potential PET-MAD and D3(BJ), 2 runs (154 atoms): 2,964 to 3,187 s each on 32 vCPUs (AMD EPYC, Intel Xeon).", "rev-vdW-DF2 single point in our DFT code, with a search for lower electronic states, 4 runs (150 to 154 atoms): 82 to 110 s each on 16 vCPUs (AMD EPYC 9755, Intel Xeon).", "RPBE single point in our DFT code, with a search for lower electronic states, 4 runs (150 to 154 atoms): 62 to 126 s each on 16 vCPUs (AMD EPYC 9755, Intel Xeon).", "HSE06-D3(BJ) single point in our DFT code, with a search for lower electronic states, 4 runs (150 to 154 atoms): 13 to 21 s each on one H100.", "ωB97M-V single point in our DFT code, with a search for lower electronic states, 4 runs (150 to 154 atoms): 31 to 36 s each on one H100.", "search for a molecule's low forms with the learned potential OrbMol-v2, 7 runs (2 to 7 atoms): 9 to 29 s each on 8 vCPUs (AMD EPYC).", "r²SCAN+rVV10 relaxation of a molecule in our DFT code, with the learned potential OrbMol-v2 choosing the steps, 7 runs (2 to 8 atoms): 12 to 20 s each on 16 vCPUs (AMD EPYC).", "r²SCAN+rVV10 single point of a molecule in our DFT code, with a search for lower electronic states, 6 runs (2 to 5 atoms): 29 to 56 s each on 8 vCPUs (AMD EPYC).", "rev-vdW-DF2 single point of a molecule in our DFT code, with a search for lower electronic states, 6 runs (2 to 5 atoms): 18 to 25 s each on 8 vCPUs (AMD EPYC).", "RPBE single point of a molecule in our DFT code, with a search for lower electronic states, 6 runs (2 to 5 atoms): 9 to 17 s each on 8 vCPUs (AMD EPYC).", "HSE06-D3(BJ) single point of a molecule in our DFT code, with a search for lower electronic states, 4 runs (2 to 4 atoms): 19 to 36 s each on 8 vCPUs (AMD EPYC).", "ωB97M-V single point of a molecule in our DFT code, with a search for lower electronic states, 4 runs (2 to 4 atoms): 63 to 90 s each on 8 vCPUs (AMD EPYC).", "r²SCAN+rVV10 single point of a molecule in our DFT code, with a search for lower electronic states (8 atoms): 30 s on 16 vCPUs (AMD EPYC).", "rev-vdW-DF2 single point of a molecule in our DFT code, with a search for lower electronic states (8 atoms): 18 s on 16 vCPUs (AMD EPYC).", "RPBE single point of a molecule in our DFT code, with a search for lower electronic states (8 atoms): 11 s on 16 vCPUs (AMD EPYC).", "HSE06-D3(BJ) single point of a molecule in our DFT code, with a search for lower electronic states, 3 runs (5 to 8 atoms): 11 to 17 s each on one H200.", "ωB97M-V single point of a molecule in our DFT code, with a search for lower electronic states, 3 runs (5 to 8 atoms): 16 to 20 s each on one H200."]}